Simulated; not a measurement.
{"property": "adsorption energy beyond DFT", "adsorbate": "EtOH", "adsorbate_name": "ethanol", "adsorbate_formula": "C2H6O", "surface": "Mo(110), with half a layer of O in threefold hollows (2×1)", "series": ["Adsorption of water and the alcohols, ROH, on Mo(110), with half a layer of O in threefold hollows (2×1), changing the group R", "Adsorption of ethyl compounds, EtX, on Mo(110), with half a layer of O in threefold hollows (2×1), changing the head group X", "Adsorption of EtOH on metals with adsorbed O, changing the metal, with its usual cover of O", "Adsorption of EtOH on the metals, nitrides and oxides that meet in selective deposition, changing the surface"], "definition": "The energy of the slab with one adsorbate, less those of the relaxed clean slab and the free adsorbate, so that a negative one means binding. It has no zero-point, thermal or spin–orbit term.", "slab": "The slab was cut from the bulk crystal, with 4 atomic layers. The lowest 2 are held at the bulk's places. Its cell has 64 Mo and 8 O, and one adsorbate on one side, which is 0.89 per nm².", "structures": "A value beyond DFT is from single points on r²SCAN+rVV10's lattice and structures, and not at its own minimum. The structure with the adsorbate is the lowest found in which it stays whole, from poses that learned potentials proposed. Its O is bonded to 2 Mo of the surface.", "methods": {"RPA": "Exact exchange and the RPA's correlation on PBEsol's orbitals, with PAW, cutoffs of 570 eV for the orbitals and 200 eV for the response, and the DFT code's own corrections for that cutoff and for the mesh. It takes the whole slab, without spin, in a cell 24 Å high, with a shifted 2×2 mesh, and the free adsorbate in a box. The slab has Fermi–Dirac smearing of 0.1 eV.", "the functionals": "Plane-wave PAW DFT, with a dipole correction and Gaussian smearing of 0.2 eV, extrapolated to none. r²SCAN+rVV10 relaxed the slabs at a cutoff of 570 eV with a Γ-centred 3×3 mesh. rev-vdW-DF2 and vdW-DF2 each relaxed the lowest structure and its references again, with no search of its own (so a looser form may be lower in it) and with the slab scaled to its own lattice, at 510 eV (570 for vdW-DF2). The free adsorbate is in a box, at Γ with 0.01 eV of smearing, relaxed from a conformer that the learned potential OrbMol chose. The DFT code's cutoffs are the middle of a smooth edge, and its single points have its search for lower electronic states. The slab's runs have no spin."}, "known_errors": {"beyond DFT": "This sort of face and adsorbate is unchecked against measurements. Against 16 measured energies of NH₃ and small organic molecules on Cu, Ag, Au and Pt, RPA erred by 0.12 eV (18%) on average, and missed our marks for changes between like cases; r²SCAN+rVV10 erred by 0.22 eV (31%) in the same cases. In tests of convergence alone, a finer mesh or a higher response cutoff moved the RPA by 0.01 eV (1%) on average.", "the functionals": "This sort of face wasn't checked against measurements. On others r²SCAN+rVV10 mostly bound small adsorbates too strongly, with mean errors of 23% for atoms, radicals and CO on bare metals, 31% for other molecules there and 41% on bare conducting compounds. Against the RPA on its own structures, on Cu, Ru, Mo and TiN, r²SCAN+rVV10 bound molecules more strongly by 0.42 eV on average (44%, in 38 cases), and atoms and radicals by 0.45 eV (12%, in 17). rev-vdW-DF2 did so by 21% and 13%. In 70 random cases, two searches that were at least as thorough as this one differed by over 0.05 eV in five (by up to 1.2 eV, or about 50%), and in a sixth only one of them found a minimum with the molecule whole. So a lower structure is missed in a few per cent or more. In 25 cases, 1.3 to 2 times the area moved the energy by 0.02 eV on average (1%), and 0.19 at most. On ten metallic faces two more held layers moved CO's and O's energies by 0.06 eV on average (2%), and by 0.13 at most."}, "notes": ["The pattern of O is borrowed from W(110)."], "adsorption_energy_eV": {"RPA": -0.91, "r²SCAN+rVV10": -1.12, "rev-vdW-DF2": -0.96, "vdW-DF2": -0.77}, "agreement": "All the methods agree on the sign.", "structure": {"about": "In Å, from the slab's nearest atom, with z along the outward normal.", "cell_ang": [[10.891, 0.0, 0.0], [-3.63, 10.268, 0.0], [0.0, 0.0, 29.0]], "adsorbate": ["C 2.87 2.21 3.02", "C 1.93 2.71 1.95", "O 1.85 1.72 0.86", "H 3.86 2.04 2.60", "H 2.51 1.29 3.47", "H 2.95 2.96 3.80", "H 0.91 2.88 2.30", "H 2.31 3.62 1.48", "H 1.56 0.86 1.22"], "nearest_atoms_of_the_slab": ["O 0.00 0.00 0.00", "Mo 3.12 1.71 -1.14", "Mo 0.52 1.70 -1.11", "O 3.62 5.16 -0.02", "O 4.55 2.61 0.02", "Mo 2.20 4.38 -1.25", "O -0.92 2.61 0.00", "Mo 1.40 -0.93 -1.16", "O 5.44 0.03 0.00", "O 0.89 -2.54 -0.02", "Mo 4.01 -0.79 -1.20", "Mo -0.40 4.23 -1.14", "Mo 5.04 4.21 -1.14"]}, "run_times": ["the RPA on PBEsol's orbitals, in the DFT code, 2 runs (72 to 81 atoms): 219 to 226 s each on one H200.", "the RPA on PBEsol's orbitals, for the free adsorbate, in the DFT code (9 atoms): 27 s on one H100."]}